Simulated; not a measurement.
{"formula": "Au2Zn", "space_group": "Immm", "property": "Mössbauer parameters", "of": {"nucleus": "197Au"}, "method": {"name": "r²SCAN", "program": "dft", "known_error": "Those of linear gold(I) were 11 to 38% too small, and those of square-planar gold(III) up to 1.9 mm/s off, most of all where the measured one is near zero."}, "notes": ["Spin–orbit coupling is left out, which can move the gradients at and beside Au. In our tests it moved some heavy elements' by next to nothing, and Bi's in Bi₂Se₃ by over half."], "values": {"sites": {"Au": {"isomer_shift_mm_per_s": null, "quadrupole_splitting_mm_per_s": 0.78, "Vzz_1e21_V_per_m2": 7.31, "asymmetry": 0.24, "Vzz_axis": "along b"}}}, "structure": {"cell": {"a": 2.996, "b": 3.409, "c": 9.559}, "sites": [["Au", "4i", 0, 0, 0.3465], ["Zn", "2a", 0, 0, 0]], "relaxed_in": "r²SCAN", "starting_structure": "a calculated one from the Alexandria database"}, "ground_state": {"method": "r²SCAN", "program": "dft", "energy_above_hull_meV_per_atom": 6, "magnetic_order": "none"}, "notes_on_the_results": {"notes": ["The parameters are for atoms at rest. Velocities are for the γ ray of 77.3 keV. The splitting has the sign of eQVzz, for the ground level's tabulated quadrupole moment Q of +547 mb (Stone, IAEA, INDC(NDS)-0833, 2021).", "At Au the isomer shift comes out as +0.75 mm/s.", "By Löwdin's projections in the DFT code, Au's d orbitals hold 9.79 electrons, and dxy + dx²−y² − (dxz + dyz)/2 − dz² is 0.00, with z along the axis of Vzz. These counts move charge from anions to cations, so they compare only between sites with like neighbours, and to about 0.03 electron. A positive imbalance makes Vzz more positive, but uneven p orbitals, which aren't counted, often outweigh it.", "The isomer shift is against a source in Pt, from the density at the nucleus by a straight line that is fitted to the measured shifts of 12 sites. It misses those by nearly a fifth of their range, so the shift isn't given as a value."]}, "run_times": {"this_property": ["r²SCAN single point with electric field gradients (3 atoms, 21,168 k-points): 1.9 min on 4 vCPUs (Intel Xeon).", "r²SCAN single point with electric field gradients on a coarser k-mesh as a check (3 atoms, 9,000 k-points): 85 s on 4 vCPUs (Intel Xeon).", "r²SCAN single point (3 atoms, 4,320 k-points): 39 s on 4 vCPUs (Intel Xeon).", "Together these used 16 vCPU-minutes."]}}